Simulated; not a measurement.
{"material": "La on GaSb(110)", "family": "semiconductors under one contact", "design": {"semiconductor": "GaSb", "face": "(110)", "contact": "La"}, "name": "La on GaSb(110)", "semiconductor": "GaSb", "semiconductor_face": "(110)", "contact": "La", "contact_structure": "fcc", "contact_space_group": "Fm-3m", "spin": "none, so any magnetic order is left out", "terminating_element": null, "segregated_element": null, "method": "Periodic cells of alternating semiconductor and contact, each with two interfaces and its own orientation of the contact, which takes the strain. The learned potential PET-MAD chose each cell's endings and arrangement. Our DFT code then relaxed all but the semiconductor's middle in r²SCAN (PAW, 480 eV). A barrier joins r²SCAN's Fermi level to the bulk's HSE06 band edges through the electrostatic potential in that middle, with spin–orbit coupling in the valence edge. It and the interface energy are means of the cell's two interfaces. The interface energy is against the bulk semiconductor and the strained contact, whose strain energy is the learned potential's, at the chemical potentials given, which are in the middle of any range that is left free, and against the pure element for any added atoms. That with no reservoir has each cell at the potentials that favour it least, of those that the two crystals allow. A relaxation has settled once its forces are under 0.12 eV/Å and the next step promises under 0.03 eV, or once they are under 0.35 eV/Å and two steps have gained under 0.03 eV.", "check_against_measurements": {"summary": "The calculated electron barriers were compared with 84 published values, for cleanly laid metals and a few silicides on 16 semiconductors, and their difference between two semiconductors under one contact was 0.42 eV off (root mean square), or 0.38 eV without two partly finished cases. Diamond, SiC, GaN and ZnO were then set aside, as their barriers had been 0.6 to 1.2 eV off in separate checks of changing the contact, and on the other eleven it was 0.30 eV off, against 0.58 eV for predicting none, with barriers that were 0.16 eV too low on average, and nearly 0.4 eV on ZnS, ZnTe and CdTe. The difference between two contacts on one III–V crystal was worse than predicting none, and so was that between two nitrides or other such compounds on Si or Ge. On Ge, counting a later comparison, six of the seven contacts that were calculated under 0.35 eV measure 0.49 to 0.60. The ordered alloys, InAs, GaSb, AlSb, AlP, BP, BAs, BeTe, CdSe, the polar faces of CdS, compound contacts on any of these but Si and Ge, hole barriers, interface energies and the effect of changing the face are unchecked.", "properties": {"electron barrier": {"bar": "missed, with an error in a change of 0.42 eV, against a bar of 0.40 and 1.50 for predicting no change, once two partly finished cases are counted", "least_change_taken_as_resolved": "0.45 eV"}}, "failed": {"a barrier's change between two contacts on one III–V crystal": "an error in a change of 0.22 eV, against a bar of 0.40 and 0.17 for predicting no change", "a barrier's change between two nitrides or other such compounds on Si or Ge": "an error in a change of 0.36 eV, against a bar of 0.40 and 0.26 for predicting no change"}}, "notes": ["every interface is clean and at 0 K; the search lets the outer 3 to 4 Å of each crystal mix, which for a reactive metal can take up most or all of the contact, as that may be only 11 Å thick", "the search is short and can miss the lowest arrangement, and the barriers have no image lowering or band bending", "the k-mesh is shifted to leave out the zone's centre, so states at a band's very edge aren't sampled; a negative barrier means that the Fermi level lies in the band, and its size is rough", "VASP supplied the band edges' small steps from the k-mesh to the true extrema, and the spin–orbit shift"], "caution": "Some of these results are doubtful; see the notes after them.", "electron_barrier_eV": 0.06, "hole_barrier_eV": 0.48, "hse06_band_gap_eV": 0.54, "interface_energy_J_per_m2": -3.61, "interface_energy_with_no_reservoir_J_per_m2": -3.5, "values_are": "means over the cells", "cells_without_a_result": 0, "barrier_standard_error_eV": 0.14, "barrier_standard_error_is": "from the 0.14 eV by which such a contact's cells usually scatter", "chemical_potentials_against_the_elements_eV": {"Ga": -0.23, "Sb": -0.23, "La": 0.0}, "cells": [{"contact_face": "(110)", "contact_strains_percent": [-5.3, -5.3], "area_angstrom2": 53.2, "formula": "Ga21La25Sb24", "electron_barrier_eV": 0.06, "hole_barrier_eV": 0.48, "interface_energy_J_per_m2": -3.61, "rough_electron_barriers_at_the_semiconductors_upper_and_lower_faces_from_the_field_in_its_middle_eV": [0.13, -0.01], "depth_of_the_deepest_atom_whose_bonding_differs_from_the_bulks_angstrom": 4.3, "k_mesh": [4, 4, 1], "largest_force_eV_per_angstrom": 0.08, "relaxation_settled": true, "thickest_mixed_layer_angstrom": 8.4, "contact_atoms": 25, "contact_atoms_over_3.6_angstrom_from_the_semiconductors": 1, "structure_from_the_learned_potential": {"lattice_angstrom": [[0.0, 6.132, 0.0], [-8.672, 0.0, 0.0], [2.398, -1.733, 40.311]], "species": ["Sb", "La", "Sb", "La", "La", "La", "Sb", "Ga", "La", "Ga", "Sb", "La", "La", "Ga", "La", "Sb", "Ga", "Sb", "Ga", "Sb", "Sb", "Ga", "Ga", "Sb", "Sb", "Ga", "Ga", "Sb", "Sb", "Ga", "Ga", "Sb", "Sb", "Ga", "Ga", "Sb", "Sb", "Ga", "Ga", "Sb", "Sb", "Ga", "Ga", "Ga", "Ga", "Sb", "Sb", "La", "Ga", "Sb", "La", "La", "Sb", "La", "La", "Sb", "La", "Sb", "La", "La", "Ga", "La", "La", "La", "La", "La", "La", "La", "La", "La"], "cartesian_positions_angstrom": [[-2.042, 1.461, -16.729], [-7.702, 2.507, -16.478], [-4.877, 3.832, -15.749], [-4.587, 0.683, -14.914], [-0.45, 5.732, -14.681], [-2.17, 3.059, -13.809], [-7.062, 1.255, -13.006], [-2.59, 0.124, -12.549], [-6.418, 4.253, -12.568], [-0.84, 4.673, -11.559], [-3.633, 4.077, -11.082], [-4.686, 1.081, -10.405], [-0.225, 1.545, -10.37], [-7.735, 4.703, -9.758], [-2.165, 4.503, -8.322], [-6.548, 1.896, -7.782], [-4.727, 5.98, -7.689], [-2.236, 1.433, -7.669], [-8.344, 6.1, -7.646], [-4.336, 4.599, -5.42], [0.0, 4.599, -5.42], [-2.168, 3.066, -5.42], [-6.504, 3.066, -5.42], [-2.168, 1.533, -3.252], [-6.504, 1.533, -3.252], [0.0, 0.0, -3.252], [-4.336, 0.0, -3.252], [0.0, 4.599, -1.084], [-4.336, 4.599, -1.084], [-6.504, 3.066, -1.084], [-2.168, 3.066, -1.084], [-6.504, 1.533, 1.084], [-2.168, 1.533, 1.084], [-4.336, 0.0, 1.084], [0.0, 0.0, 1.084], [-4.336, 4.599, 3.252], [0.0, 4.599, 3.252], [-2.168, 3.066, 3.252], [-6.504, 3.066, 3.252], [-2.168, 1.533, 5.42], [-6.504, 1.533, 5.42], [0.0, 0.0, 5.42], [-4.336, 0.0, 5.42], [-2.479, 2.987, 7.63], [-6.206, 3.042, 7.612], [-4.337, 4.836, 7.667], [-8.585, 4.58, 7.697], [-0.041, 1.492, 8.407], [-5.934, 1.917, 9.865], [-2.998, 1.322, 10.144], [-6.339, 5.007, 10.272], [-2.21, 4.368, 10.305], [-8.471, 3.876, 12.371], [-5.117, 2.112, 12.664], [-0.935, 0.838, 12.91], [-3.973, 5.21, 12.99], [-6.546, 4.705, 14.797], [-7.339, 1.627, 15.264], [-1.844, 3.713, 15.078], [-3.932, 1.026, 15.976], [-6.62, 6.197, 17.509], [-4.154, 4.336, 18.079], [-1.09, 0.399, 17.265], [-7.28, 3.114, 18.35], [-4.504, 0.822, 19.706], [-1.667, 3.151, 19.423], [-7.614, 6.046, 20.412], [-4.385, 3.626, 22.048], [-2.269, 0.174, 21.621], [-8.474, 2.835, 22.542]]}, "structure_relaxed_in_r2scan": {"lattice_angstrom": [[0.0, 6.132, 0.0], [-8.672, 0.0, 0.0], [2.112, -1.659, 40.448]], "species": ["Sb", "La", "Sb", "La", "La", "La", "Sb", "Ga", "La", "Ga", "Sb", "La", "La", "Ga", "La", "Sb", "Ga", "Sb", "Ga", "Sb", "Sb", "Ga", "Ga", "Sb", "Sb", "Ga", "Ga", "Sb", "Sb", "Ga", "Ga", "Sb", "Sb", "Ga", "Ga", "Sb", "Sb", "Ga", "Ga", "Sb", "Sb", "Ga", "Ga", "Ga", "Ga", "Sb", "Sb", "La", "Ga", "Sb", "La", "La", "Sb", "La", "La", "Sb", "La", "Sb", "La", "La", "Ga", "La", "La", "La", "La", "La", "La", "La", "La", "La"], "cartesian_positions_angstrom": [[-1.927, 1.351, -16.808], [-7.624, 2.457, -16.32], [-4.804, 3.845, -15.815], [-4.524, 0.706, -14.989], [-0.388, 5.672, -14.691], [-1.98, 2.946, -13.852], [-7.046, 1.32, -13.073], [-2.609, 0.115, -12.541], [-6.377, 4.306, -12.664], [-0.772, 4.714, -11.57], [-3.553, 3.98, -11.17], [-4.751, 1.003, -10.453], [-0.263, 1.597, -10.426], [-7.712, 4.732, -9.752], [-2.145, 4.508, -8.398], [-6.563, 1.954, -7.807], [-4.782, 5.957, -7.696], [-2.257, 1.451, -7.668], [-8.299, 6.112, -7.65], [-4.336, 4.599, -5.42], [0.0, 4.599, -5.42], [-2.168, 3.066, -5.42], [-6.504, 3.066, -5.42], [-2.168, 1.533, -3.252], [-6.504, 1.533, -3.252], [0.0, 0.0, -3.252], [-4.336, 0.0, -3.252], [0.0, 4.599, -1.084], [-4.336, 4.599, -1.084], [-6.504, 3.066, -1.084], [-2.168, 3.066, -1.084], [-6.504, 1.533, 1.084], [-2.168, 1.533, 1.084], [-4.336, 0.0, 1.084], [0.0, 0.0, 1.084], [-4.336, 4.599, 3.252], [0.0, 4.599, 3.252], [-2.168, 3.066, 3.252], [-6.504, 3.066, 3.252], [-2.168, 1.533, 5.42], [-6.504, 1.533, 5.42], [0.0, 0.0, 5.42], [-4.336, 0.0, 5.42], [-2.268, 2.927, 7.657], [-6.365, 3.068, 7.587], [-4.304, 4.689, 7.595], [-8.58, 4.809, 7.797], [-0.005, 1.67, 9.307], [-5.676, 2.198, 9.895], [-3.159, 1.142, 10.432], [-6.252, 5.243, 10.246], [-2.468, 4.241, 10.36], [-8.493, 3.724, 12.141], [-5.318, 2.075, 12.738], [-1.125, 0.742, 13.09], [-4.066, 5.091, 13.247], [-6.799, 4.615, 14.807], [-7.504, 1.534, 15.413], [-1.826, 3.553, 15.128], [-4.138, 0.992, 15.98], [-6.652, 6.108, 17.635], [-4.188, 4.216, 17.958], [-1.125, 0.259, 17.571], [-7.451, 3.049, 18.401], [-4.451, 1.017, 19.652], [-1.74, 3.155, 19.49], [-7.327, 6.02, 20.638], [-4.514, 3.58, 22.086], [-2.393, 0.121, 21.655], [-8.751, 2.8, 22.67]]}}], "notes_on_the_results": {"notes": ["in cell 1 the two interfaces together are rich in the semiconductor's anions, as the search could choose among a face's endings and add atoms; a real contact with fewer to draw on could have another barrier", "at electron barriers under 0.20 eV the Fermi level is inside r²SCAN's own conduction band, whose electrons may hold the barrier up", "in its cell the two crystals have mixed, so the interface isn't abrupt: the barrier there is that of the mixed layer found, and not of the contact's own crystal and face, and the interface energy includes the heat of that reaction, as far as this thin cell and short search let it go", "the search could add or remove atoms at the chemical potentials given, as if from a reservoir, and the interface energy includes what that gained; had the two crystals been their only source, with pure elements left over, the same cells would give −3.50 J/m², or less if those elements reacted in turn", "the calculated gap is 0.2 to 0.4 eV narrower than the measured one"]}, "run_times": ["structure search with the learned potential PET-MAD, 3 runs (70 to 113 atoms): 339 to 560 s each on 16 vCPUs (AMD EPYC, Intel Xeon).", "r²SCAN relaxation in our DFT code (70 atoms): 115 s on 16 vCPUs (AMD EPYC).", "r²SCAN single point in our DFT code (70 atoms): 265 s on 16 vCPUs (AMD EPYC)."]}